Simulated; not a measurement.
{"formula": "WMoTe2Se2", "space_group": "P-6m2", "property": "Bader charges", "method": {"name": "r²SCAN+rVV10, with Bader's analysis of the density", "program": "our DFT code", "known_error": "In our tests on over 100 crystals, our DFT code's and VASP's mean charges of an element differed by 0.01 e in the median, and by about 0.3 e at most, in perchlorates, where our DFT code's match a calculation with all the electrons."}, "notes": ["A Bader charge is not an oxidation state: in a salt it's usually smaller, and in an alloy it also counts how the atoms share the space.", "Our own script averages the atoms' charges, and gives any maximum of the density on a bond between two like atoms of a non-metal or metalloid to those atoms.", "The values leave out spin–orbit coupling.", "The remaining notes are on the crystal's structure and ground state.", "The ground state's two gaps alone don't show whether spin–orbit coupling has inverted the bands.", "With spin–orbit coupling a gap in r²SCAN+rVV10 is usually too narrow, unless the bands are inverted, so it needn't be nearer the real one than the gap without."], "caution": "The crystal's structure or ground state is in some doubt; see the notes after the results.", "structure": {"cell": {"a": 3.419, "c": 13.643}, "sites": [["W", "1a", 0, 0, 0], ["Mo", "1d", "1/3", "2/3", 0.5], ["Te", "2h", "1/3", "2/3", 0.1354], ["Se", "2g", 0, 0, 0.3811]], "relaxed_in": "r²SCAN+rVV10", "starting_structure": "a calculated one from the Alexandria database"}, "values": {"mean_charges_e": {"W": 0.69, "Mo": 1.1, "Te": -0.33, "Se": -0.56}, "mean_basin_volumes_Å3": {"W": 16.2, "Mo": 14.4, "Te": 28.5, "Se": 25.3}}, "ground_state": {"method": "r²SCAN+rVV10", "program": "our DFT code", "energy_above_hull_meV_per_atom": 71, "magnetic_order": "none"}, "notes_on_the_results": {"notes": ["The remaining notes are on the crystal's structure and ground state.", "Another structure of this formula, one from the Materials Project in space group P-3m1, lies 37 meV per atom below the crystal.", "In r²SCAN+rVV10, a gap as narrow as this crystal's is often half the real one, or less."]}, "run_times": {"this_property": ["Our DFT code, r²SCAN+rVV10 single point with Bader charges (6 atoms, 363 k-points): 36 s on 4 vCPUs (Intel Xeon)."]}}